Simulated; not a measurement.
{"formula": "HfMnPt2", "space_group": "P4/mmm", "property": "magnetic ground state among collinear orders", "method": {"name": "r²SCAN", "program": "dft", "known_error": "On metals of V to Ni other than oxides and halides in our tests, it told rightly whether a magnet has a net moment or is an antiferromagnet in 82 of 96, made strong magnets' net moments 14% too large on average, and gave moments to 13 of 22 that have no magnetic order. Its competing phases and elements may have used any of our builds. Put on one zero, their energies agreed within 0.13 meV per atom in nine of ten, but about one magnetic run in fifty ended in another state."}, "notes": ["The moments are spins alone, and a site's is that within a sphere whose radius is about 0.4 of its atom's shortest bond.", "The values with spin–orbit coupling rest on a further run, with no atom moved and the spins started along c. All the others leave it out.", "Plain r²SCAN's moments in the antiferromagnetic metals that we tested were about right where the measured ones are large, but 1 to 2 μB too high where those are about 2 μB or less. Plain r²SCAN also gives moments, small or large, to many metals that have no magnetic order."], "caution": "Some of these results are doubtful; see the notes after them.", "structure": {"cell": {"a": 4.09, "c": 3.853}, "sites": [["Hf", "1a", 0, 0, 0], ["Mn", "1c", 0.5, 0.5, 0], ["Pt", "2e", 0, 0.5, 0.5]], "relaxed_in": "r²SCAN", "starting_structure": "a calculated one from the Alexandria database"}, "values": {"magnetic_order": "antiferromagnetic", "kind_of_order_is_decided_in_this_method": true, "net_moment_μB_per_formula_unit": 0.0, "site_moments_μB": {"Mn": [3.84, -3.84]}, "with_spin_orbit": {"sizes_of_spin_moments_μB": {"Mn": 3.83}}, "without_it_on_the_same_k_points": {"sizes_of_spin_moments_μB": {"Mn": 3.84}}, "list_of_orders": [{"order": "parallel spins", "energy_meV_per_magnetic_atom": 0}, {"order": "the ground state's order (spins opposed in all of the Mn–Mn pairs at 3.92 Å and none at 4.02 Å)", "energy_meV_per_magnetic_atom": 28}, {"order": "spins opposed in half of the Mn–Mn pairs at 3.92 Å and none at 4.02 Å", "energy_meV_per_magnetic_atom": 29}, {"order": "spins opposed in none of the Mn–Mn pairs at 3.92 Å and all at 4.02 Å", "energy_meV_per_magnetic_atom": 90}]}, "ground_state": {"method": "r²SCAN", "program": "dft", "energy_above_hull_meV_per_atom": 93}, "notes_on_the_results": {"notes": ["By their coarse meshes of k-points, the list's energies can be several meV off.", "Spins are opposed in all of the Mn–Mn pairs at 3.85 Å and in none at 4.09 Å. The spins form alternating (001) layers, 3.9 Å apart.", "This is the lowest state found from seven collinear starts. The list's distances and energies, per Mn, are from rougher runs with fewer k-points, on the structure relaxed from parallel spins. With the two compared states relaxed and with the full k-points, this state lies 8.8 meV per Mn below parallel spins. The list leaves out further states, from +143 up.", "This order ends lower than in the list, after a relaxation that strains the crystal by up to 1.8%."]}}